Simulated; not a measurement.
{"series": "Guests put into the same voids of amorphous Zr₄₁Si₁₁N₄₈, in which only the guest changes", "guest": "Mg", "host": "amorphous Zr₄₁Si₁₁N₄₈", "what": "One extra Mg atom, put in turn into each cell's roomiest void and the roomiest that lies 4.5 Å or more from that, and the lowest way that was found out of the place in which it comes to rest. That can be the site of a host atom, which it has pushed away. These are single hops, often uphill or with neighbours moving too, and not a path across the film.", "method": "Plane-wave PAW DFT in our DFT code, in neutral cells at the host's own lattice, with a Gaussian smearing of 0.1 eV and no vibrational terms. r²SCAN relaxed the atoms to about 0.025 eV/Å, and ran climbing-image elastic bands to 0.06, at the one k-point (¼, ¼, ¼) and without the program's default test that a top has only one unstable direction. Its energies are single points with a search for lower electronic states, on a shifted 2×2×2 mesh, with a smooth cutoff centred on 510 eV, and are extrapolated to no smearing. PBEsol and RPBE have the same structures, scaled to the host's volume in that functional, with no relaxation or search of their own, so a very low barrier can come out negative. They start from r²SCAN's state, or for a foreign guest from V to Ni afresh, with a moment on it.", "search": "The learned potential PET-MAD-S 1.6 let the guest fall, up to six times, to any lower state that it found within 2 Å or behind a barrier under 0.3 eV. It then pulled it in up to 16 directions until it rested in a well 2 Å or more away, and relaxed up to six of those paths. r²SCAN ran up to four of the lowest. From r²SCAN's start, another learned potential then made bands to up to 32 points around the guest, and r²SCAN ran up to three of the lowest. Where r²SCAN met a lower start, both searches proposed again from there, for up to six rounds in all. r²SCAN's lowest band from the last start that moves the guest 1.8 Å or more is given, with any that ends in a well preferred.", "definitions": "The solution energy is the cell's with the guest, less the host's and that of an atom of the guest's element. Where the host relaxed to a lower state once the guest was taken out, that state is the reference (host_settled_by_eV). The barrier is the path's top over its start, and the top over the element is the sum of those two. Any settling of the glass along the path counts in its top and end. An element's reference is its crystal, relaxed in each functional: hexagonal close-packed Mg. A rate is (kT/h) exp(−barrier/kT), with that prefactor assumed, for a guest that is already at the start. It ignores the hop back, and so is no rate of diffusion. Neighbours lie within 0.45 Å of the sum of the two covalent radii. Charges and volumes are Bader's, and are null where the program warned of unstable basins at or beside the guest, and for Be, whose charges proved erratic. Moments are Hirshfeld's, and in a host that is otherwise no magnet a small one on the cell alone may be an artefact. atoms_near lists those within 3.6 Å of the guest, by their x, y and z from it in Å. band is at the one k-point, and gives each image's distance of the guest from its start in Å, and its energy in eV. Of the other bands, an unfinished one was usually stopped as too high, so its top is no saddle, and one to no well ends under 0.05 eV below its top. band's_warnings are the program's own codes. estimated_change_at_a_relaxed_volume_eV comes from the pressures and the bulk modulus, and isn't included in any value.", "lab_check": "This missed its check. It rests on three loose measurements of Cu's activation energy, with a mark of 25% on average. The last probably includes the energy of solution, and our mean top over the element is 58% under it. We found no value that we could use for amorphous Ta–N, Ta–Si–N, Ti–Si–N, W–N or a carbide. In 32 scored cases in metallic glasses the same barrier was on average 53% off, and too low in all. So these single hops' barriers and rates shouldn't be taken for those of long-range diffusion. No solution energy was checked.", "known_errors": "Sites differ, so in nitrides and carbides a case's mean solution energy has a standard error of about 0.24 eV (34% of its typical size), and its mean barrier one of 0.23 eV (18%). In other hosts those are 0.16 eV (26%) and 0.18 eV (16%). A missed path leaves a barrier too high, and a missed site leaves a solution energy too high and usually its barrier too low. A settling of the glass that no run exposed counts as binding, and leaves a solution energy too low. The later rounds of the search lowered the first round's top by over 0.1 eV in 161 of 791 voids. In 5% of hops the motion across the top is chiefly the host's, so the barrier of the guest's own step may differ. In 15 cases, a search twice as hard from another seed moved 90 solution energies by a mean of 0.24 eV (31% of their mean size): 22 down and 14 up by over 0.1 eV, and at worst by 2.0. It moved 88 barriers by a mean of 0.29 eV (22% of their mean size): 22 down and 24 up by over 0.1 eV, and at worst by 2.5. It moved those 15 cases' mean barriers by a mean of 0.16 eV (12% of their mean size). Going from the one k-point to the mesh moved 1309 barriers of voids and vacancies by a mean of 0.05 eV (5% of their mean size), and a 3×3×3 mesh then moved 16 voids' barriers by a mean of 0.02 eV (1% of their mean size). VASP's r²SCAN, on the same structures, differed from 23 barriers by a mean of 0.005 eV (0.5% of their mean size). The test of a top's order left 13 voids' barriers unchanged, 12 of them in metallic glasses. Three more, in trial cells of nitrides, gave no comparison, as the repeat found a lower start. No larger cell was tried.", "the_host": {"cells": "3 periodic cells with no surface, chosen from four or five for a low energy and no strong Bragg peak, though so small a cell can be partly ordered or demixed. Learned potentials quenched them from the melt (NEP89, under 1 GPa, at about 100 and 500 K/ps; PET-MAD-S 1.6 at about 200 K/ps), with springs to keep hot anions from pairing. The learned PET-MAD-S 1.6 annealed each briefly and kept whichever of 430 or more local disturbances, swaps of unlike atoms among them, lowered it, and r²SCAN relaxed it to about zero stress. Such a glass can still settle further, and a deposited film can be more porous, less pure or crystalline.", "atoms_in_a_cell": {"N": 54, "Si": 12, "Zr": 46}, "in_r²SCAN_without_spin": {"density_g_cm3": 5.44, "one_cell's_rough_bulk_modulus_GPa": 140, "states_at_the_Fermi_level_per_eV_and_atom": 0.15}}, "over_the_voids": {"top_over_the_element_eV": {"count": 6, "r²SCAN's_range": [0.42, 2.03], "r²SCAN's_standard_error": 0.23, "methods'_agreement_beyond_0.05_eV": {"on_each_member's_sign": {"agree": 6, "disagree": 0}, "on_each_pair's_order": {"agree": 12, "disagree": 2, "too_close_to_tell": 1}}}}, "voids": [{"cell": 1, "in_r²SCAN": {"start's_distance_from_the_void_Å": 0.8, "at_the_start": {"neighbours": {"N": {"count": 5, "shortest_Å": 2.03, "mean_Å": 2.23}, "Zr": {"count": 8, "shortest_Å": 2.75, "mean_Å": 3.09}}, "charge_e": 1.68, "volume_Å³": 5.5, "moment_μB": 0.0}, "host_atoms_displaced_over_1_Å_at_the_start": {}, "rise_in_the_cell's_pressure_on_insertion_GPa": 0.35, "estimated_change_at_a_relaxed_volume_eV": {"solution_energy": 0.0, "barrier": 0.0}, "at_the_top": {"neighbours": {"N": {"count": 3, "shortest_Å": 2.14, "mean_Å": 2.36}, "Si": {"count": 1, "shortest_Å": 2.72, "mean_Å": 2.72}, "Zr": {"count": 5, "shortest_Å": 2.65, "mean_Å": 2.98}}, "charge_e": 1.56, "volume_Å³": 7.2, "moment_μB": 0.1, "cell's_moment_μB": 0.3, "atoms_near": "N -0.81 1.98 -0.02; N -1.75 0.08 1.65; N -1.85 -1.30 -1.13; Zr -2.55 0.59 -0.42; Si 0.95 -0.07 -2.55; Zr 2.55 -1.20 -0.57; Zr -0.56 1.83 2.26; N 1.20 -2.71 0.17; Zr -0.18 -2.66 -1.66; Si 2.08 1.81 -1.57; Zr -0.53 2.34 -2.25; N 1.56 2.32 1.82"}, "moving_most_across_the_top": "the guest", "at_the_end": {"neighbours": {"N": {"count": 2, "shortest_Å": 2.01, "mean_Å": 2.12}, "Si": {"count": 2, "shortest_Å": 2.56, "mean_Å": 2.65}, "Zr": {"count": 6, "shortest_Å": 2.79, "mean_Å": 2.96}}, "charge_e": 1.55, "volume_Å³": 6.9, "moment_μB": 0.0}, "jump_Å": 2.69, "neighbours_left_behind": 10, "other_atoms_that_moved_over_1_Å": [], "band": [[0.0, 0.0], [0.5, 0.16], [1.3, 0.48], [1.8, 0.5], [2.2, 0.42], [2.5, 0.21], [2.7, 0.1]], "other_bands'_tops_eV": ["0.50", "0.55", "0.55", "0.68", "1.11 (unfinished)"], "moved_with_spin": false, "rise_in_the_cell's_pressure_from_start_to_top_GPa": 0.16}}, {"cell": 1, "top_over_the_element_eV": {"r²SCAN": 2.03, "PBEsol": 1.67, "RPBE": 2.02}, "host_settled_by_eV": {"r²SCAN": 0.08}, "in_r²SCAN": {"start's_distance_from_the_void_Å": 2.5, "at_the_start": {"neighbours": {"N": {"count": 3, "shortest_Å": 2.04, "mean_Å": 2.09}, "Si": {"count": 1, "shortest_Å": 2.68, "mean_Å": 2.68}, "Zr": {"count": 4, "shortest_Å": 2.9, "mean_Å": 3.05}}, "charge_e": 1.66, "volume_Å³": 5.7, "moment_μB": 0.0}, "host_atoms_displaced_over_1_Å_at_the_start": {"Zr": 2}, "rise_in_the_cell's_pressure_on_insertion_GPa": 1.21, "estimated_change_at_a_relaxed_volume_eV": {"solution_energy": -0.05, "barrier": 0.03}, "at_the_top": {"neighbours": {"N": {"count": 2, "shortest_Å": 2.23, "mean_Å": 2.28}, "Si": {"count": 1, "shortest_Å": 2.67, "mean_Å": 2.67}, "Zr": {"count": 7, "shortest_Å": 2.83, "mean_Å": 3.07}}, "charge_e": 1.5, "volume_Å³": 7.0, "moment_μB": 0.0}, "moving_most_across_the_top": "the guest", "at_the_end": {"neighbours": {"N": {"count": 3, "shortest_Å": 1.99, "mean_Å": 2.04}, "Zr": {"count": 8, "shortest_Å": 2.77, "mean_Å": 3.05}}, "charge_e": null, "moment_μB": 0.0}, "jump_Å": 3.81, "neighbours_left_behind": 7, "other_atoms_that_moved_over_1_Å": ["Zr 1.8"], "band": [[0.0, 0.0], [0.2, 0.22], [0.8, 0.53], [1.2, 0.46], [1.4, 0.48], [1.8, 1.01], [2.3, 1.39], [2.8, 1.3], [3.1, 1.2], [3.4, 0.71], [3.8, 0.44]], "other_bands'_tops_eV": ["1.45", "1.66 (unfinished)", "1.66 (unfinished)", "2.16 (unfinished)"], "moved_with_spin": false, "rise_in_the_cell's_pressure_from_start_to_top_GPa": -0.46}}, {"cell": 2, "top_over_the_element_eV": {"r²SCAN": 1.29, "PBEsol": 1.23, "RPBE": 1.3}, "in_r²SCAN": {"start's_distance_from_the_void_Å": 0.5, "at_the_start": {"neighbours": {"N": {"count": 2, "shortest_Å": 2.15, "mean_Å": 2.16}, "Si": {"count": 2, "shortest_Å": 2.56, "mean_Å": 2.67}, "Zr": {"count": 5, "shortest_Å": 2.91, "mean_Å": 3.21}}, "charge_e": 1.62, "volume_Å³": 6.2, "moment_μB": 0.0, "cell's_moment_μB": 0.4}, "host_atoms_displaced_over_1_Å_at_the_start": {}, "rise_in_the_cell's_pressure_on_insertion_GPa": 0.58, "estimated_change_at_a_relaxed_volume_eV": {"solution_energy": -0.01, "barrier": -0.07}, "at_the_top": {"neighbours": {"N": {"count": 2, "shortest_Å": 2.0, "mean_Å": 2.04}, "Si": {"count": 2, "shortest_Å": 2.42, "mean_Å": 2.51}, "Zr": {"count": 4, "shortest_Å": 2.99, "mean_Å": 3.28}}, "charge_e": 1.61, "volume_Å³": 6.2, "moment_μB": 0.0}, "moving_most_across_the_top": "the guest", "at_the_end": {"neighbours": {"N": {"count": 3, "shortest_Å": 2.08, "mean_Å": 2.15}, "Si": {"count": 2, "shortest_Å": 2.47, "mean_Å": 2.47}, "Zr": {"count": 4, "shortest_Å": 2.98, "mean_Å": 3.26}}, "charge_e": 1.64, "volume_Å³": 5.7, "moment_μB": 0.0}, "jump_Å": 3.76, "neighbours_left_behind": 8, "other_atoms_that_moved_over_1_Å": ["Si 2.4", "N 1.7", "N 1.0"], "band": [[0.0, 0.0], [0.3, -0.04], [0.8, 0.31], [1.4, 0.4], [1.7, 0.47], [2.0, 0.66], [2.3, 0.93], [2.6, 1.11], [3.0, 1.27], [3.4, 1.02], [3.8, 0.87]], "band's_warnings": ["neb_end_point"], "other_bands'_tops_eV": ["1.31", "1.31", "1.92 (unfinished)", "2.05 (unfinished)"], "moved_with_spin": false, "rise_in_the_cell's_pressure_from_start_to_top_GPa": 0.9}}, {"cell": 2, "in_r²SCAN": {"start's_distance_from_the_void_Å": 1.7, "at_the_start": {"neighbours": {"N": {"count": 4, "shortest_Å": 2.06, "mean_Å": 2.19}, "Si": {"count": 2, "shortest_Å": 2.56, "mean_Å": 2.61}, "Zr": {"count": 5, "shortest_Å": 2.91, "mean_Å": 3.04}}, "charge_e": 1.66, "volume_Å³": 5.2, "moment_μB": 0.0, "cell's_moment_μB": 0.4, "atoms_near": "N -0.38 -0.36 -1.99; N -1.65 1.07 0.78; N 0.83 1.85 -0.98; N -0.91 -2.11 0.44; Si 0.88 -0.53 2.34; Si 0.96 0.78 -2.37; Zr 0.07 2.03 2.09; Zr 0.06 -2.55 -1.49; Zr -2.67 -0.46 -1.42; Zr -2.19 -1.05 1.92; Zr -1.45 2.71 -0.83; N 2.03 -2.73 -0.46"}, "host_atoms_displaced_over_1_Å_at_the_start": {}, "rise_in_the_cell's_pressure_on_insertion_GPa": 0.74, "estimated_change_at_a_relaxed_volume_eV": {"solution_energy": -0.02, "barrier": -0.01}, "at_the_top": {"neighbours": {"N": {"count": 2, "shortest_Å": 2.2, "mean_Å": 2.21}, "Si": {"count": 3, "shortest_Å": 2.59, "mean_Å": 2.74}, "Zr": {"count": 4, "shortest_Å": 2.68, "mean_Å": 2.95}}, "charge_e": 1.52, "volume_Å³": 6.9, "moment_μB": 0.0, "cell's_moment_μB": 0.3, "atoms_near": "N 0.99 1.96 -0.21; N 1.75 -0.66 1.19; Si -1.20 -1.51 1.74; Zr 2.61 0.32 -0.49; Si -0.51 2.51 -0.94; Zr -2.09 1.05 1.56; N -0.12 1.41 2.51; Si -0.97 -0.17 -2.72; N -1.19 1.52 -2.22; Zr 1.51 -2.57 0.33; N -1.83 2.60 0.14; N 2.41 -1.61 -1.49; Zr 1.07 -0.23 3.11"}, "moving_most_across_the_top": "the guest", "at_the_end": {"neighbours": {"N": {"count": 3, "shortest_Å": 2.03, "mean_Å": 2.05}, "Si": {"count": 2, "shortest_Å": 2.58, "mean_Å": 2.66}, "Zr": {"count": 5, "shortest_Å": 2.65, "mean_Å": 2.9}}, "charge_e": 1.58, "volume_Å³": 5.9, "moment_μB": 0.0}, "jump_Å": 2.77, "neighbours_left_behind": 9, "other_atoms_that_moved_over_1_Å": [], "band": [[0.0, 0.0], [0.4, 0.3], [0.9, 1.0], [1.5, 1.62], [1.9, 1.82], [2.2, 1.89], [2.5, 1.81], [2.8, 1.68]], "other_bands'_tops_eV": ["2.03", "2.03", "3.27 (unfinished)", "3.27 (unfinished)"], "moved_with_spin": false, "rise_in_the_cell's_pressure_from_start_to_top_GPa": 0.22}}, {"cell": 3, "top_over_the_element_eV": {"r²SCAN": 0.42, "PBEsol": 0.38, "RPBE": 0.44}, "host_settled_by_eV": {"r²SCAN": 0.05}, "in_r²SCAN": {"start's_distance_from_the_void_Å": 1.0, "at_the_start": {"neighbours": {"N": {"count": 3, "shortest_Å": 2.08, "mean_Å": 2.12}, "Si": {"count": 3, "shortest_Å": 2.59, "mean_Å": 2.67}, "Zr": {"count": 6, "shortest_Å": 3.02, "mean_Å": 3.22}}, "charge_e": 1.67, "volume_Å³": 5.4, "moment_μB": 0.0}, "host_atoms_displaced_over_1_Å_at_the_start": {}, "rise_in_the_cell's_pressure_on_insertion_GPa": 0.64, "estimated_change_at_a_relaxed_volume_eV": {"solution_energy": -0.01, "barrier": -0.08}, "at_the_top": {"neighbours": {"N": {"count": 3, "shortest_Å": 2.02, "mean_Å": 2.1}, "Zr": {"count": 5, "shortest_Å": 2.8, "mean_Å": 3.05}}, "charge_e": 1.69, "volume_Å³": 5.7, "moment_μB": 0.0, "atoms_near": "N -0.29 -0.73 1.86; N -1.30 1.30 -0.99; N 0.90 -0.82 -1.82; N 1.76 1.64 -0.92; N -1.82 -1.85 -0.85; Zr 0.14 1.02 -2.60; Zr -2.85 0.08 -0.44; Si -0.14 0.74 2.88; Zr 2.84 -0.21 -0.93; Zr 0.93 -2.57 1.81; Zr 0.22 -2.80 -1.72; N 2.53 -2.09 0.47; N -1.42 1.78 2.43"}, "moving_most_across_the_top": "the guest", "at_the_end": {"neighbours": {"N": {"count": 4, "shortest_Å": 2.01, "mean_Å": 2.12}, "Zr": {"count": 5, "shortest_Å": 2.73, "mean_Å": 3.0}}, "charge_e": 1.67, "volume_Å³": 5.4, "moment_μB": 0.0}, "jump_Å": 2.37, "neighbours_left_behind": 8, "other_atoms_that_moved_over_1_Å": [], "band": [[0.0, 0.0], [0.2, 0.09], [0.5, 0.25], [0.8, 0.45], [1.2, 0.88], [1.8, 1.0], [2.4, 0.84]], "other_bands'_tops_eV": ["1.00", "2.24 (unfinished)", "2.66 (unfinished)"], "moved_with_spin": false, "rise_in_the_cell's_pressure_from_start_to_top_GPa": 1.02}}, {"cell": 3, "doubts": ["Some of these results are doubtful; see the notes after them."], "host_settled_by_eV": {"r²SCAN": 0.32}, "in_r²SCAN": {"start's_distance_from_the_void_Å": 1.1, "at_the_start": {"neighbours": {"N": {"count": 2, "shortest_Å": 2.01, "mean_Å": 2.08}, "Si": {"count": 1, "shortest_Å": 2.85, "mean_Å": 2.85}, "Zr": {"count": 7, "shortest_Å": 2.84, "mean_Å": 3.14}}, "charge_e": 1.39, "volume_Å³": 7.9, "moment_μB": 0.0}, "host_atoms_displaced_over_1_Å_at_the_start": {}, "rise_in_the_cell's_pressure_on_insertion_GPa": 0.67, "estimated_change_at_a_relaxed_volume_eV": {"solution_energy": 0.0, "barrier": 0.01}, "at_the_top": {"neighbours": {"N": {"count": 4, "shortest_Å": 2.14, "mean_Å": 2.24}, "Si": {"count": 1, "shortest_Å": 2.88, "mean_Å": 2.88}, "Zr": {"count": 7, "shortest_Å": 2.81, "mean_Å": 3.13}}, "charge_e": 1.67, "volume_Å³": 5.6, "moment_μB": 0.0}, "moving_most_across_the_top": "N, 3.7 Å from the guest", "at_the_end": {"neighbours": {"N": {"count": 3, "shortest_Å": 2.01, "mean_Å": 2.13}, "Si": {"count": 1, "shortest_Å": 2.68, "mean_Å": 2.68}, "Zr": {"count": 6, "shortest_Å": 2.75, "mean_Å": 3.19}}, "charge_e": 1.65, "volume_Å³": 5.9, "moment_μB": 0.0}, "jump_Å": 2.62, "neighbours_left_behind": 6, "other_atoms_that_moved_over_1_Å": ["Zr 1.5", "Zr 1.2", "N 1.0"], "band": [[0.0, 0.0], [0.3, 0.19], [0.3, 0.32], [0.2, -0.28], [0.6, -0.14], [0.8, -0.22], [1.1, -0.55], [1.4, -0.14], [2.2, -0.23], [2.5, -0.18], [2.6, -0.36]], "band's_warnings": ["neb_end_point"], "other_bands'_tops_eV": ["0.51", "0.91 (unfinished)", "1.34 (unfinished)", "1.61 (unfinished)", "1.69 (unfinished)"], "moved_with_spin": false, "rise_in_the_cell's_pressure_from_start_to_top_GPa": -0.32}, "notes_on_the_results": {"doubts": ["The motion across the top is chiefly that of other atoms, so the barrier of the hopping atom's own step may differ.", "The host settled by 0.3 eV around this guest, so its cell is no longer quite the one that other guests met."]}}], "run_times": ["a search for paths on the learned potential PET-MAD-S 1.6 (113 atoms): 4,023 s on 16 vCPUs (AMD EPYC).", "r²SCAN relaxations and elastic bands in our DFT code, for a guest in a void, 16 runs (113 atoms): 27 to 130 s each on one H100.", "searches for saddles and their ends with a learned potential, and not DFT, 8 runs (113 atoms): 26 to 172 s each on one shared H100.", "searches for lower electronic states, and single points in r²SCAN, PBEsol and RPBE, in our DFT code, 9 runs (112 to 113 atoms): 26 to 162 s each on one H100.", "a search for paths on the learned potential PET-MAD-S 1.6, 2 runs (113 atoms): 1,496 to 2,443 s each on 4 vCPUs (AMD EPYC).", "r²SCAN relaxation of an element's crystal in our DFT code (2 atoms): 7 s on 8 vCPUs (AMD EPYC).", "PBEsol relaxation of an element's crystal in our DFT code (2 atoms): 6 s on 8 vCPUs (AMD EPYC).", "RPBE relaxation of an element's crystal in our DFT code (2 atoms): 7 s on 8 vCPUs (AMD EPYC).", "searches for lower electronic states, and single points in r²SCAN, PBEsol and RPBE, in our DFT code, 3 runs (112 atoms): 25 to 44 s each on one H200."]}